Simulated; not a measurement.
{"formula": "Sc3HfPt4", "space_group": "Pmmm", "property": "electric field gradients and quadrupole couplings", "method": {"name": "r²SCAN", "program": "dft", "known_error": "These runs use's own PAW data, which differ from the ground state's."}, "notes": ["The gradients are for atoms at rest. Vzz is the tensor's principal value of largest size. A coupling is the size of eQVzz/h, for the isotope's tabulated quadrupole moment Q (Stone, IAEA, INDC(NDS)-0833, 2021). A site's number counts its element's sites in the structure's order.", "Spin–orbit coupling is left out, which can move the gradients at and beside Hf and Pt. In our tests it moved some heavy elements' by next to nothing, and Bi's in Bi₂Se₃ by over half."], "caution": "Some of these results are doubtful; see the notes after them.", "structure": {"cell": {"a": 3.295, "b": 4.654, "c": 9.365}, "sites": [["Sc", "1a", 0, 0, 0], ["Sc", "2r", 0, 0.5, 0.2452], ["Hf", "1c", 0, 0, 0.5], ["Pt", "1f", 0.5, 0.5, 0], ["Pt", "1h", 0.5, 0.5, 0.5], ["Pt", "2s", 0.5, 0, 0.2607]], "relaxed_in": "r²SCAN", "starting_structure": "a calculated one from the Alexandria database"}, "values": {"sites": {"Sc1": {"Vzz_1e21_V_per_m2": 0.75, "asymmetry": 0.89, "isotope": "45Sc", "quadrupole_coupling_size_MHz": 3.97, "highest_NQR_line_MHz": 0.777}, "Sc2": {"Vzz_1e21_V_per_m2": 0.31, "asymmetry": 0.14, "isotope": "45Sc", "quadrupole_coupling_size_MHz": 1.64, "highest_NQR_line_MHz": 0.35}, "Hf": {"Vzz_1e21_V_per_m2": 5.53, "asymmetry": 0.35, "isotope": "177Hf", "quadrupole_coupling_size_MHz": 451, "highest_NQR_line_MHz": 95.4}, "Pt1": {"Vzz_1e21_V_per_m2": -3.0, "asymmetry": 0.69, "Vzz_axis": "along a"}, "Pt2": {"Vzz_1e21_V_per_m2": -3.16, "asymmetry": 0.79, "Vzz_axis": "along b"}, "Pt3": {"Vzz_1e21_V_per_m2": -1.76, "asymmetry": 0.11, "Vzz_axis": "along c"}}}, "ground_state": {"method": "r²SCAN", "program": "dft", "energy_above_hull_meV_per_atom": 58, "magnetic_order": "none"}, "notes_on_the_results": {"notes": ["At Pt1, a coarser mesh of k-points changes the gradient by 8%.", "At Pt2, a coarser mesh of k-points changes the gradient by 11%.", "At Pt3, a coarser mesh of k-points changes the gradient by 10%.", "By Löwdin's projections in the DFT code, Pt1's d orbitals hold 9.06 electrons, and dxy + dx²−y² − (dxz + dyz)/2 − dz² is +0.01, with z along the axis of Vzz; Pt2's d orbitals hold 8.98 electrons, and dxy + dx²−y² − (dxz + dyz)/2 − dz² is +0.06, with z along the axis of Vzz; Pt3's d orbitals hold 9.01 electrons, and dxy + dx²−y² − (dxz + dyz)/2 − dz² is +0.03, with z along the axis of Vzz. These counts move charge from anions to cations, so they compare only between sites with like neighbours, and to about 0.03 electron. A positive imbalance makes Vzz more positive, but uneven p orbitals, which aren't counted, often outweigh it.", "The gradient at Pt1, Pt2 and Pt3 is what is left of large parts that cancel.", "At Sc1, Sc2 and Hf, a coarser mesh of k-points may change the gradient by up to a quarter, or by 0.04 × 10²¹ V/m² where it is small.", "We haven't compared a gradient at Pt1, Pt2 and Pt3 with measurement, so the known error doesn't cover it.", "Where the asymmetry is near 1, Vzz's sign and axis say little."]}, "run_times": {"this_property": ["r²SCAN single point with electric field gradients (8 atoms, 2,800 k-points): 77 s on 4 vCPUs (Intel Xeon).", "r²SCAN single point with electric field gradients on a coarser k-mesh as a check (8 atoms, 1,260 k-points): 2.2 min on 4 vCPUs (Intel Xeon).", "r²SCAN single point (8 atoms, 616 k-points): 37 s on 4 vCPUs (AMD EPYC).", "Together these used 16 vCPU-minutes."]}}